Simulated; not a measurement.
{"formula": "CrFe3", "space_group": "Fm-3m", "property": "optical response and colour of a metal", "method": {"name": "r²SCAN", "program": "dft", "known_error": "In our tests on 21 metals, its reflectance near 633 nm missed the measured one by 4 percentage points in the median, but by 19 to 28 in copper, TiN and AuAl₂, and in an earlier test by 38 in VN."}, "notes": ["The spectrum is that of independent particles, without local fields or spin–orbit coupling. The free electrons' damping isn't calculated, but taken as 0.1 eV. The transitions between bands are smeared by 0.1 eV, and their lifetimes, which would smooth peaks and dips, are left out.", "A reflectance is a flat surface's at normal incidence, and the colour is that of its mirror reflection in daylight. They and ε are means over polarisations. The film is free-standing and has that mean ε, and the sunlight is AM1.5G. The sphere is far smaller than the wavelength, and a value for a range is a mean over photon energy. The dip is the lowest clear local minimum from 390 to 750 nm, and its place is only rough.", "These are the figures of the magnetic order that is given, and can change much with that order. The plasma energy and colour can be far off if the moments are false.", "The lowest plasmon is taken as the first energy at which ε₁ rises through zero with an ε₂ under 2, or under 5 if that zero is sharp. The strongest peak of energy loss can lie far higher.", "The remaining notes are on the crystal's structure and ground state.", "r²SCAN puts the magnetic metals Cr, Fe and Co too low in energy beside many of their compounds, so one that has been made can seem unstable, most of all where that element is among its competing phases.", "r²SCAN can give a metal moments that are too large, or that the real one lacks, and can choose the wrong order."], "caution": "The crystal's structure or ground state is in some doubt; see the notes after the results.", "values": {"unscreened_plasma_energy_of_free_electrons_eV": 4.09, "lowest_plasmon_eV": 7.23, "interband_onset_eV": null, "reflectance_percent": {"450 nm": 54, "550 nm": 57, "633 nm": 61, "650 nm": 60}, "permittivity_at_633_nm": {"ε1": -0.08, "ε2": 32}, "dip_in_reflectance": {"wavelength_nm": 460, "reflectance_percent": 54}, "interband_ε2": {"0.5 eV": 119, "0.75 eV": 50, "1 eV": 32, "1.25 eV": 31, "1.5 eV": 33, "2 eV": 30, "3 eV": 30, "5 eV": 7.9}, "plasmonic_quality_−ε1/ε2_at_633_nm": 0.0, "colour_CIELAB": {"L*": 80, "a*": 2, "b*": 2, "C*": 3}, "sunlight_absorbed_by_an_opaque_piece_percent": 39, "daylight_through_a_10_nm_film_percent": 17, "absorption_of_a_small_sphere_in_water_um2_per_um3": {"400 to 700 nm": 9.7, "700 to 1350 nm": 4.2}, "mean_interband_ε2_from_800_to_2500_nm": 47}, "structure": {"cell": {"a": 5.759}, "sites": [["Cr", "4a", 0, 0, 0], ["Fe", "4b", 0.5, 0.5, 0.5], ["Fe", "8c", 0.25, 0.25, 0.25]], "relaxed_in": "r²SCAN", "starting_structure": "a calculated one from the Open Quantum Materials Database"}, "ground_state": {"method": "r²SCAN", "program": "dft", "energy_above_hull_meV_per_atom": 140, "magnetic_order": "ferrimagnetic"}, "notes_on_the_results": {"notes": ["The mean ε₁ first rises through zero at 0.41 eV, but with an ε₂ of 101 that is too damped to count as a plasmon. The lowest zero that is sharp, or has little loss, is the plasmon at 7.23 eV.", "Up to 8 eV, the mean ε₂ of the transitions between bands has local peaks of 125 at 0.5 eV, 30 at 3.0 eV and 6.4 at 7.6 eV. It is already over 1 at 0.3 eV, the lowest energy that is looked at, so no onset is given. A clear window, in which it stays under 1 just above the plasmon, is looked for only where the plasmon lies under 5 eV.", "The absorption of a small sphere of it in water has no strong, clear peak between 0.5 and 5 eV, but rises to 64 μm² per μm³ by 5 eV. The sphere's plasmon needs ε₁ near −3.5 and a small ε₂.", "The remaining notes are on the crystal's structure and ground state.", "Another structure of this formula, one from Alexandria in space group Cmmm, lies 20 meV per atom below the crystal."]}, "run_times": {"this_property": ["r²SCAN single point with independent-particle optics (4 atoms, 16×16×16 k-mesh, 72 bands, k·p interpolation between the k-points, spin-polarised): 2.3 min on 4 vCPUs (Intel Xeon)."]}}